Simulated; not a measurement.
{"formula": "Zr2Fe3Ge", "space_group": "P6_3/mmc", "property": "plasma frequency and Fermi velocity", "method": {"name": "r²SCAN", "program": "The DFT code and BoltzTraP2 26.3.1", "known_error": "In our tests on 28 metals, its plasma frequencies missed the measured ones by 13% in the median and were mostly too high, most of all in the magnets Fe and FeSn, at 1.7 and 2.6 times the measured."}, "notes": ["BoltzTraP2 interpolated the bands from 630 irreducible k-points. The sums over the Fermi surface are at 300 K, without spin–orbit coupling. The plasma frequency is Drude's, unscreened. All electrons are taken to have one mean free path λ, which isn't calculated. Correlations that make electrons heavier are left out.", "These are the figures of the magnetic order that is given, and can change much with that order.", "The remaining notes are on the crystal's structure and ground state.", "r²SCAN puts the magnetic metals Cr, Fe and Co too low in energy beside many of their compounds, so one that has been made can seem unstable, most of all where that element is among its competing phases.", "r²SCAN can give a metal moments that are too large, or that the real one lacks, and can choose the wrong order."], "structure": {"cell": {"a": 5.016, "c": 8.313}, "sites": [["Zr", "4f", "1/3", "2/3", 0.0646], ["Fe", "6h", 0.8286, 0.6572, 0.25], ["Ge", "2a", 0, 0, 0]], "relaxed_in": "r²SCAN", "starting_structure": "a calculated one from the Materials Project"}, "values": {"plasma_frequency_eV": 2.69, "rms_fermi_velocity_1e5_m_per_s": 3.0, "resistivity_times_mean_free_path_1e-16_ohm_m2": 22.3, "lowest_plasma_frequency_eV": 2.36, "highest_plasma_frequency_eV": 3.26, "resistivity_times_mean_free_path_along_best_axis_1e-16_ohm_m2": 16.3, "resistivity_times_mean_free_path_along_worst_axis_1e-16_ohm_m2": 27.4, "spin_polarisation_of_current_percent": 14}, "ground_state": {"method": "r²SCAN", "program": "dft", "energy_above_hull_meV_per_atom": 40, "magnetic_order": "ferrimagnetic"}, "notes_on_the_results": {"notes": ["The plasma frequency is 2.36 eV in the ab plane and 3.26 along c, with a root mean square of 2.69.", "The resistivity times λ is 27.4 × 10⁻¹⁶ Ω m² in the ab plane and 16.3 along c, with a harmonic mean of 22.3.", "The mean plasma frequency is 2.03 eV for the majority spin and 1.77 eV for the minority spin, which add in squares. In these sums the two spins have 0.32 and 0.15 states per eV and atom, with root-mean-square velocities of 2.74 and 3.48 × 10⁵ m/s. With one relaxation time, the current's spin polarisation is 14%, in favour of the majority spin."]}, "run_times": {"this_property": ["r²SCAN single point with band energies, 8 runs (12 atoms, 600 k-points, spin-polarised): from 35 s (bands at 320 k-points) to 74 s (bands at 315 k-points) on 16 vCPUs, summing to 6.4 min.", "BoltzTraP2, band interpolation and Boltzmann transport, 4 runs (12 atoms, 15 bands): from 5 s (48 irreducible k-points) to 10 s (630 irreducible k-points) on 4 vCPUs, summing to 27 s.", "Together these used 1.7 vCPU-hours."]}}